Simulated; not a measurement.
{"formula": "ZrO2", "space_group": "Pbca", "property": "band gap under pressure", "method": {"name": "r²SCAN, from cells of slightly less and more volume with the shape and atoms relaxed, at 0 K", "program": "dft", "known_error": "In our tests of r²SCAN on nine mostly stiff crystals without moments, the gap's dE/d ln V was on average 1.0 eV from the measured one and its dE/dP 7 meV per GPa, though a soft crystal's error per GPa can be many times that."}, "notes": ["The remaining notes are on the crystal's structure and ground state.", "A crystal with this formula and space group has been made, but this one began from another, predicted structure, and needn't have the same arrangement of atoms.", "The gap in r²SCAN is typically 20 to 30% too narrow, by our tests."], "values": {"gap_slope_with_pressure_meV_per_GPa": 19.0, "gap_slope_with_log_volume_eV": -3.37, "least_direct_gap_slope_with_log_volume_eV": -3.37, "hydrostatic_bulk_modulus_GPa": 177}, "measured": ["Measured: bulk modulus 220 GPa (orthorhombic-I, powder, isothermal, high-pressure phase, extrapolated to zero pressure, K' assumed 5, diamond anvil cell XRD).", "Measured: bulk modulus 290 GPa (OI)."], "structure": {"cell": {"a": 5.552, "b": 9.986, "c": 5.778}, "sites": [["Zr", "8c", 0.1481, 0.1298, 0.0931], ["O", "8c", 0.0241, 0.732, 0.124], ["O", "8c", 0.1701, 0.5148, 0.3448]], "relaxed_in": "r²SCAN", "starting_structure": "a calculated one from the Alexandria database"}, "ground_state": {"method": "r²SCAN", "program": "dft", "energy_above_hull_meV_per_atom": 61, "band_gap_eV": 4.37, "magnetic_order": "none"}, "notes_on_the_results": {"notes": ["With 2% less and more volume (steps of 0.02 in ln V), and the shape and atoms relaxed, the pressure changes by +3.55 and −3.53 GPa, which is a bulk modulus of 177 GPa. Each 1% of volume changes a by 0.51%, b by 0.09% and c by 0.40%.", "The r²SCAN gap changes by +65 meV when squeezed and by −69 meV when stretched, so dE/d ln V is −3.37 eV and dE/dP is 19.0 meV per GPa.", "The gap stays direct, so the least direct gap has nearly the same slope.", "The remaining notes are on the crystal's structure and ground state.", "The crystal lies 61 meV per atom above another structure of this formula, a measured one (COD 2300296) in space group P2_1/c."]}, "run_times": {"this_property": ["r²SCAN relaxation in a fixed cell, 8 runs (24 atoms, 120 k-points): from 8 s (4 steps) to 37 s (5 steps) on 16 vCPUs, summing to 3.2 min.", "r²SCAN single point with band energies, 3 runs (24 atoms, 36 k-points): from 12 s to 13 s (both of those: bands at 50 k-points) on 16 vCPUs (Intel Xeon), summing to 37 s.", "Together these used 61 vCPU-minutes."]}}